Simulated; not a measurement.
{"step": "CHOH* → CH* + OH*", "face": "NiSi₂(111)", "about": "Part of a network of reactions for the thermal atomic layer deposition of NiSi2 on itself. The slab was cut from the crystal at rev-vdW-DF2's lattice (a = 5.437 Å), and is 10.9 Å thick, with its lowest 50% of atoms held and Si outermost. In rev-vdW-DF2 it had the lowest surface energy of 18 endings of 9 low-index faces that aren't polar, each in its smallest cell, at chemical potentials midway between those of the film's equilibria with its two neighbouring solids. In rev-vdW-DF2's tests of this slab with Cl, CO and an adatom, a finer k-mesh than the energies' moved an energy of adsorption by up to 0.02 eV (2.5%), a wider cell (where the site was the same) by 0.009 eV (1.1%), and more held layers by 0.01 eV (1.2%), where the percentages are of those energies' mean size.", "method": "Plane-wave PAW DFT in our DFT code. rev-vdW-DF2 made the structures and vibrations, from starts that learned potentials proposed, and r²SCAN+rVV10, optB88-vdW and RPBE are single points on those structures. optB88-vdW is close kin to rev-vdW-DF2, so their agreement shows little, and RPBE has no dispersion, so it binds large fragments too weakly. A star marks what is adsorbed. Each fragment is alone in its cell on a clean face, where a film that grows is crowded and rough. Energies are electronic, with no zero-point energy unless they say so. The slab is Ni36Si72, with its lowest 54 atoms held, in a cell of 1.15 nm² by 27.5 Å, with a dipole correction. Its k-mesh is 2×2 shifted for structures and 3×3 shifted for energies, which are extrapolated from a Gaussian smearing of 0.2 eV. Each energy had a search for lower electronic states. rev-vdW-DF2's also tested for a magnet, and the other methods have spin only where it found one. Wavenumbers are with the slab held still, so by the reduced mass the stretch of a bond to one of its atoms is too low, by up to about half where that atom is much the lighter. Reactants and products are each at their lowest found, and apart, from runs that aren't among those timed here. Atoms count as bonded within 1.22 times the sum of their covalent radii plus 0.1 Å, and hollows of different stacking aren't told apart.", "search": "The learned potential PET-MAD began 18 scans and 40 guesses with the bonds half made, and refined the lowest, which it also tried at 24 other places. Another learned potential climbed from 32 copies of the lowest tops. DFT tried 2 of the lowest paths, and a lower one may exist. Moves between sites and conformers are taken to be faster than the step. One calculator jumped between all these structures, which is the likely cause of any warning on its trajectory's energy.", "known_errors": ["Against 15 barriers of small molecules on Ru, Rh, Ir and NiAl, derived from measurements (three are those of functionals that match molecular beams, one of them RPBE), the mean absolute error was 0.41 eV (46% of the mean size) in rev-vdW-DF2, 0.50 (55%) in r²SCAN+rVV10, 0.35 (39%) in optB88-vdW and 0.16 (18%) in RPBE. On average rev-vdW-DF2 put the 7 from the gas 0.56 eV (77%) too low, the 5 splittings on the surface 0.29 eV (31%) too low and the 3 recombinations 0.28 eV (22%) too high. In rev-vdW-DF2, 29 differences between them of over 0.2 eV (0.87 on average) were 58% off, and 86% had the right sign. So rev-vdW-DF2 missed our pass mark (0.2 eV and 25%, with differences under 50% off and 85% right in sign). RPBE met it. Trends between faces are barely tested. No measured case had a halogen, a precursor or a large ligand, or was on Mo or a silicide.", "A random 162 steps were searched again on PET-MAD alone, about three times as hard and from another seed. In rev-vdW-DF2 its top was over 0.1 eV lower (about 14% of a typical barrier) in 24, and that much higher in 11. Only 10 of the lower ones were converged saddles that lead to the products, and those were at most 0.5 eV lower.", "As a test of the program alone, VASP made r²SCAN+rVV10 single points on the same structures for 1099 steps of smaller fragments without spin. Its barriers differed from our DFT code's by a mean 0.004 eV (0.6% of their mean size), and by at most 0.03."], "outcome": "The top is a saddle that was converged on DFT's forces, with a negative curvature along its mode. DFT relaxations from its two sides gave the structures before and after it. Those could stop at 0.05 eV/Å, so either may be a shelf and no true minimum.", "top_above_the_reactants_eV": {"rev-vdW-DF2": 0.67, "r²SCAN+rVV10": 0.71, "optB88-vdW": 0.64, "RPBE": 0.78, "range": "0.14 eV, 20% of their mean size (0.07 eV without RPBE)"}, "reaction_energy_eV": {"rev-vdW-DF2": -1.2, "r²SCAN+rVV10": -1.24, "optB88-vdW": -1.3, "RPBE": -1.22, "range": "0.10 eV, 8% of their mean size (0.10 eV without RPBE)", "signs": "agree"}, "rates": {"about": "By transition-state theory, at kT/h over the highest in free energy of the top and the two sides, with no tunnelling, diffusion or count of equivalent paths. Where two fragments meet, a constant is per site, and is to be multiplied by both coverages. The adsorbate's atoms vibrate harmonically on a rigid slab, with imaginary modes and those under 50 cm⁻¹ raised to that, which understates the entropy of what is loosely bound.", "°C": [200, 300, 400], "forward": {"rev-vdW-DF2_zero_point_change_to_the_top_eV": -0.07, "rev-vdW-DF2_prefactor_over_the_top_at_300_°C_per_s": "1.8e+12", "log10_rate_constant_per_s": {"rev-vdW-DF2": [5.9, 7.0, 7.8], "r²SCAN+rVV10": [5.4, 6.6, 7.5], "optB88-vdW": [6.2, 7.3, 8.1], "RPBE": [4.7, 6.1, 7.0], "range": [1.5, 1.2, 1.1], "range_without_RPBE": [0.8, 0.7, 0.6]}}, "backward": {"rev-vdW-DF2_zero_point_change_to_the_top_eV": 0.0, "rev-vdW-DF2_prefactor_over_the_top_at_300_°C_per_s": "1.5e+12", "log10_rate_constant_per_s": {"rev-vdW-DF2": [-7.7, -4.3, -1.8], "r²SCAN+rVV10": [-8.6, -5.0, -2.5], "optB88-vdW": [-8.5, -4.9, -2.4], "RPBE": [-9.2, -5.4, -2.8], "range": [1.5, 1.1, 1.0], "range_without_RPBE": [0.9, 0.7, 0.7]}}}, "in_rev-vdW-DF2": {"apart": {"CHOH*": "C to 1 Si", "CH*": "C to 1 Ni and 2 Si", "OH*": "O to 1 Si"}, "along_the_path": {"before": {"eV_against_the_top_on_the_structures_mesh": -0.67, "parting_C1–O3_Å": 1.35, "bonded": "C to 1 Si"}, "top": {"eV_against_the_top_on_the_structures_mesh": 0.0, "parting_C1–O3_Å": 1.93, "bonded": "C to 1 Ni and 1 Si; O to 1 Si"}, "after": {"eV_against_the_top_on_the_structures_mesh": -1.82, "parting_C1–O3_Å": 3.16, "bonded": "C to 1 Ni and 2 Si; O to 1 Si"}}, "at_the_top": {"bonds_to_the_slab_Å": {"C1–Si(s)": [1.87], "C1–Ni(s)": [1.93], "O3–Si(s)": [1.79]}, "own_bonds_Å": {"C1–H2": 1.09, "O3–H4": 0.98}, "bader_charge_e": -1.32, "bader_charges_e": {"C1": -0.78, "H2": 0.09, "O3": -1.2, "H4": 0.57}, "work_function_eV": {"clean": 4.74, "with_it": 4.49}, "d_band_centre_of_the_bonded_atoms_when_clean_eV": -2.67, "largest_move_of_a_slab_atom_Å": 0.18, "wavenumbers_cm-1": "390i 142 254 406 449 556 590 770 859 941 3068 3512", "structure_Å": "C1 0.00 0.00 1.08; H2 -0.55 -0.31 1.97; O3 1.59 -0.94 1.65; H4 2.31 -0.32 1.90; Ni(s) -0.13 -0.66 -0.74; Si(s) 0.01 1.63 0.16; Si(s) 1.86 -1.64 0.02"}}, "run_times": ["a search for a fragment's poses with the learned potential PET-MAD (112 atoms): 293 s on 16 vCPUs (AMD EPYC).", "a search for a step's saddles with the learned potential PET-MAD (112 atoms): 2,907 s on 16 vCPUs (AMD EPYC).", "rev-vdW-DF2 search for a saddle and its ends in our DFT code, with the learned potential PET-MAD choosing the steps (112 atoms): 631 s on 16 vCPUs (AMD EPYC).", "rev-vdW-DF2 relaxation of a slab in our DFT code (108 atoms): 33 s on 16 vCPUs (AMD EPYC).", "rev-vdW-DF2 single point on a slab in our DFT code, with a search for lower electronic states, 3 runs (108 to 112 atoms): 26 to 305 s each on 16 vCPUs (AMD EPYC).", "r²SCAN+rVV10 single point on a slab in our DFT code, with a search for lower electronic states, 2 runs (108 to 112 atoms): 128 to 246 s each on 16 vCPUs (AMD EPYC).", "optB88-vdW single point on a slab in our DFT code, with a search for lower electronic states, 2 runs (108 to 112 atoms): 47 to 70 s each on 16 vCPUs (AMD EPYC).", "RPBE single point on a slab in our DFT code, with a search for lower electronic states, 2 runs (108 to 112 atoms): 45 to 54 s each on 16 vCPUs (AMD EPYC).", "searches for saddles and their ends with a learned potential, and not DFT (112 atoms): 20 s on one shared H100.", "rev-vdW-DF2 force constants of an adsorbate by finite differences in our DFT code (112 atoms): 500 s on 16 vCPUs (Intel Xeon)."]}